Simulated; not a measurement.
{"formula": "BaNi2In5", "space_group": "Immm", "property": "orbital make-up of the electronic states", "method": {"name": "r²SCAN, with Löwdin's projections of the states", "program": "our DFT code", "known_error": "In our tests on 61 crystals, our DFT code and VASP agreed within 0.05 eV on a centre and 1 point on a share nine times in ten, but another choice of orbitals often changes a share by 10 to 60% of itself, and typically moves a centre by 0.1 eV, or by 0.3 for an early metal's d and 0.7 for a metal's p."}, "notes": ["Our DFT code projects the states on free atoms' orbitals, made orthogonal by Löwdin's method, and our own script averages over energy, so counts and shares are approximate.", "A shell's centre is the mean energy of the middle 80% of its filled states, over all its element's atoms, and its marks are the means around their 10% and 90% points. Its count includes its share of the bonds, so a formally empty shell has one too.", "Energies are from the Fermi level, and states are counted down to −12 eV, or −17 for Ba 5p, In 5s and In 5p. A shell may have gaps between its marks, so its centre is a mean and needn't be a level. Weight in a distant band can pull a mark far out, and the centre too.", "Densities of states are of both spins, and are converged to about 5%, except beside narrow peaks and in dips. Those at the Fermi level are averaged over about 0.1 eV, so beside a steep edge they take in its tail.", "The rest of the states lies in shells that aren't named, such as most elements' outer s, or in no orbital, as between the atoms. Most metals' empty p shells aren't projected on, so their neighbours' counts and shares take in part of that weight.", "The empty d shell of Ba is projected on for the shares, and not for the counts.", "The d shell of Ba is wide enough to take in part of the neighbours' states, so its weight at the Fermi level can be too high.", "These states are calculated without spin–orbit coupling, which would split Ba 5p and In 5p."], "structure": {"cell": {"a": 4.414, "b": 7.619, "c": 10.897}, "sites": [["Ba", "2a", 0, 0, 0], ["Ni", "4j", 0.5, 0, 0.2715], ["In", "2d", 0.5, 0, 0.5], ["In", "8l", 0, 0.196, 0.3381]], "relaxed_in": "r²SCAN", "starting_structure": "a calculated one from the Alexandria database"}, "values": {"filled_shells": {"Ba 5p": {"electrons_per_atom": 5.9, "centre_eV": -13.69, "lower_mark_eV": -13.8, "upper_mark_eV": -13.1}, "Ni 3d": {"electrons_per_atom": 9.0, "centre_eV": -1.65, "lower_mark_eV": -2.6, "upper_mark_eV": -0.9}, "In 5s": {"electrons_per_atom": 1.2, "centre_eV": -5.54, "lower_mark_eV": -8.6, "upper_mark_eV": -2.1}, "In 5p": {"electrons_per_atom": 2.2, "centre_eV": -3.02, "lower_mark_eV": -7.6, "upper_mark_eV": -0.6}}, "states_at_the_fermi_level_per_eV_per_atom": 0.31, "mean_states_per_eV_per_atom_in_ranges_from_the_fermi_level": {"−1.5 to 0 eV": 0.88, "−0.3 to 0 eV": 0.41, "0 to 0.3 eV": 0.3, "0 to 1.5 eV": 0.33}, "shares_at_the_fermi_level_percent": {"In 5p": 46, "Ni 3d": 29, "Ba 5d": 11, "In 5s": 7, "the rest": 6}, "states_at_the_fermi_level_per_eV_per_atom_of_its_element": {"Ba 5d": 0.27, "Ni 3d": 0.36, "In 5s": 0.037, "In 5p": 0.23}}, "ground_state": {"method": "r²SCAN", "program": "our DFT code", "energy_above_hull_meV_per_atom": 28, "magnetic_order": "none"}, "notes_on_the_results": {"notes": ["Within 1.5 eV of the Fermi level the density of states, per eV and atom and averaged over about 0.1 eV, is highest (2.80) at the lower end of that range. Within 1.5 eV of the Fermi level it is lowest (0.27) at the upper end of that range."]}, "run_times": {"this_property": ["Our DFT code, r²SCAN single point with density of states, 2 runs (8 atoms, 9×9×9 k-mesh, 17×17×17 k-mesh for the density of states): 49 to 52 s each on 16 vCPUs (AMD EPYC).", "Of these, the runs added for the analysis of the shells (methods run: r²SCAN) used 14 vCPU-minutes.", "Of these, the runs added for the analysis of the Fermi level (methods run: r²SCAN) used 13 vCPU-minutes.", "A calculation may also rest on runs that weren't added for it."]}}